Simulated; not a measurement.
{"material": "Fm-3m ThGe(100) on Pnma NiSi(111)", "family": "joints between two conductors", "design": {"substrate": "NiSi", "film": "ThGe", "fit": 1}, "method": "One abrupt interface between two stoichiometric slabs in vacuum, at 0 K, with the film strained to the substrate. Indices are on the axes of each space group's standard setting. Each crystal was relaxed beforehand in r²SCAN+rVV10 in VASP. The learned potential PET-MAD ranked its faces and endings, and with D3 chose the arrangement, and but for magnetic metals and some other magnets set the film's thinning and inner displacements and each slab's far face, which DFT holds as they are. r²SCAN+rVV10 in our DFT code (PAW, 480 eV, dipole correction) relaxed up to 6 Å on each side of the interface, and the same atoms of each slab alone, for up to three pairs of endings. The values are those of the pair with the highest work of separation less the cost of its two cuts, which is the potential's less what the bare slabs gain in DFT.", "check_against_measurements": {"summary": "The works were compared with published values for 30 pairs. The 6 pairs of solid elements, whose values rest on estimated surface energies, were 0.27 J/m² off (root mean square), but the 24 of a metal on a carbide, nitride or boride, mostly measured as liquid drops and then raised by 28% (the median by which the solid metals' calculated surface energies exceed their liquids' measured surface tensions), were 1.3 J/m² too high on average, and their differences hardly beat predicting none (1.15 against 1.26 J/m²). The work functions of 41 faces, nearly all of elements, were 0.31 eV off, and 0.11 eV too low on average. Works between other compounds, and the distance, are unchecked. About a fifth of the library was added after this comparison: most of its magnets, ordered alloys and semimetals, every crystal of over 24 atoms, and those with Pr, Nd or a noble gas.", "properties": {"work of separation": {"bar": "missed, with an error in a change of 1.18 J/m², against a bar of 0.45 and 1.44 for predicting no change", "least_change_taken_as_resolved": "1.45 J/m²"}, "contact potential": {"bar": "missed, with an error in a change of 0.41 eV, against a bar of 0.30 and 0.82 for predicting no change", "least_change_taken_as_resolved": "0.45 eV"}}}, "warnings": ["Nothing tests how far the two crystals would react in time, or whether this interface could be grown. Other faces, endings or oxygen contents can give very different values."], "substrate": {"formula": "NiSi", "space_group": "Pnma", "lattice_lengths_A": [5.109, 3.329, 5.567], "face": "(111)", "cells_in_the_ending": 1, "outer_planes_before_relaxing": "Ni₂, NiSi at 1.1 Å, NiSi₂ at 1.4 Å, Si at 1.8 Å", "on_the_relaxed_bare_face": "each element's outermost atom lies at a depth of 0.0 Å for Ni and 0.7 Å for Si", "bare_work_function_eV": 4.51}, "film": {"formula": "ThGe", "space_group": "Fm-3m", "lattice_lengths_A": [6.074, 6.074, 6.074], "face": "(100)", "cells_in_the_ending": 1, "outer_planes_before_relaxing": "ThGe, ThGe at 3.0 Å", "on_the_relaxed_bare_face": "each element's outermost atom lies at a depth of 0.0 Å for Ge and 0.2 Å for Th", "note": "The lattice lengths are the unstrained crystal's, and the bare levels the strained film's.", "bare_work_function_eV": 3.93}, "fit": "6 cells of ThGe(100) on 3 of NiSi(111), with [001] along [1-10], in 113.9 Å² and 168 atoms; the film is strained by +3.5% and −0.6% in the plane and −0.1% along its normal", "values": {"work_of_separation_J_per_m2": 2.76, "shortest_distance_across_A": 2.32, "contact_potential_eV": -0.59}, "standard_errors": {}, "definitions": {"work_of_separation_J_per_m2": "The energy to part the interface into two relaxed slabs, with the film still strained.", "shortest_distance_across_A": "The shortest distance between an atom of the substrate and one of the film.", "contact_potential_eV": "The film's work function less the substrate's, on the bare faces that join."}, "search": ["the learned potential PET-MAD, with D3's dispersion, relaxed 30 placings of 3 pairs of endings, and has a work of separation of 2.98 J/m² for this one", "NiSi ends, before relaxing and in one cell of its face, in Ni₂, NiSi at 1.1 Å, NiSi₂ at 1.4 Å, Si at 1.8 Å", "ThGe ends, before relaxing and in one cell of its face, in ThGe, ThGe at 3.0 Å"], "other_endings": ["in the same DFT with NiSi ending in Ni, NiSi at 0.8 Å, NiSi₂ at 1.2 Å, Si at 1.5 Å (the cut goes through a plane of Ni₂, and leaves it partly filled, with Ni), which ranks 0.17 J/m² behind: contact potential −0.85 eV and work of separation 2.48 J/m², with a bare work function of 4.78 eV for NiSi and Ge–Ni nearest across (its joined cell's furthest atom, of Ge, moved 0.68 Å)", "in the same DFT with NiSi ending in NiSi, NiSi₂ at 0.4 Å, Si at 0.8 Å, Ni₂ at 1.6 Å, which ranks 0.35 J/m² behind: contact potential −0.90 eV and work of separation 2.41 J/m², with a bare work function of 4.83 eV for NiSi and Ge–Ni nearest across (its joined cell's furthest atom, of Ni, moved 0.77 Å)"], "bonding": "shortest distance across 2.32 Å (Ge–Ni, the film's atom first); contacts within 1.17 times their covalent radii and 0.7 Å of both atoms' shortest: Ge–Ni 11.4 per nm² at 2.32–2.84 Å, Ge–Si 1.8 per nm² at 2.56–2.66 Å, Th–Ni 11.4 per nm² at 2.61–3.58 Å, Th–Si 7.9 per nm² at 2.88–3.40 Å", "structure": {"cell_A": [[6.098, 0.0, 0.0], [0.647, 18.679, 0.0], [0.0, 0.0, 35.84]], "symbols": "Si Ni Si Si Ni Si Ni Ni Si Ni Si Si Ni Si Ni Ni Si Ni Si Si Ni Si Ni Ni Si Ni Si Si Ni Si Ni Ni Si Ni Si Si Ni Si Ni Ni Si Ni Si Si Ni Si Ni Ni Si Ni Si Si Ni Si Ni Ni Si Ni Si Si Ni Si Ni Ni Si Ni Si Si Ni Si Ni Ni Si Ni Si Si Ni Si Ni Ni Si Ni Si Si Ni Si Ni Ni Si Ni Si Si Ni Si Ni Ni Si Ni Si Si Ni Si Ni Ni Si Ni Si Si Ni Si Ni Ni Si Ni Si Si Ni Si Ni Ni Th Ge Th Ge Th Ge Th Ge Th Ge Th Ge Th Ge Th Ge Th Ge Th Ge Th Ge Th Ge Th Ge Th Ge Th Ge Th Ge Th Ge Th Ge Th Ge Th Ge Th Ge Th Ge Th Ge Th Ge", "substrate_atoms": 120, "positions_from_the_learned_potential_A": [[3.08, 2.71, 6.87], [4.71, 1.14, 7.06], [1.3, 5.72, 7.04], [0.78, 0.24, 7.05], [3.52, 4.87, 7.31], [5.37, 3.43, 7.44], [1.43, 3.71, 8.18], [2.39, 1.23, 8.5], [4.65, 1.58, 9.24], [0.24, 0.02, 9.41], [3.12, 4.47, 9.56], [0.68, 5.46, 9.59], [5.38, 3.72, 9.81], [0.98, 2.19, 9.96], [3.22, 2.49, 10.73], [4.19, 0.01, 10.96], [0.33, 0.31, 11.69], [0.23, 5.01, 11.9], [4.92, 3.25, 12.05], [2.48, 4.25, 12.11], [1.07, 2.49, 12.25], [2.78, 0.96, 12.46], [5.02, 1.25, 13.19], [4.16, 5.0, 13.44], [0.33, 5.33, 14.14], [2.03, 3.78, 14.37], [0.64, 1.97, 14.53], [4.27, 3.0, 14.58], [2.89, 1.24, 14.73], [2.72, 5.94, 14.97], [0.77, 0.0, 15.76], [6.0, 3.78, 15.81], [2.21, 4.05, 16.65], [3.97, 2.59, 16.88], [2.5, 0.87, 17.0], [0.07, 1.87, 17.07], [2.83, 6.23, 17.34], [4.68, 4.83, 17.29], [0.7, 4.93, 18.01], [1.87, 2.55, 18.35], [1.26, 8.93, 6.87], [2.9, 7.37, 7.06], [5.58, 11.94, 7.04], [5.06, 6.46, 7.05], [1.71, 11.09, 7.31], [3.55, 9.66, 7.44], [5.71, 9.94, 8.18], [0.57, 7.45, 8.5], [2.83, 7.8, 9.24], [4.52, 6.25, 9.41], [1.31, 10.7, 9.56], [4.96, 11.68, 9.59], [3.56, 9.94, 9.81], [5.26, 8.42, 9.96], [1.4, 8.72, 10.73], [2.37, 6.23, 10.96], [4.62, 6.54, 11.69], [4.51, 11.24, 11.9], [3.1, 9.47, 12.05], [0.66, 10.48, 12.11], [5.35, 8.71, 12.25], [0.96, 7.18, 12.46], [3.2, 7.49, 13.21], [2.38, 11.21, 13.42], [4.58, 11.49, 14.2], [6.3, 9.99, 14.35], [4.86, 8.32, 14.53], [2.44, 9.25, 14.67], [1.03, 7.49, 14.73], [0.92, 12.14, 14.79], [4.94, 6.3, 15.55], [4.09, 10.02, 16.1], [6.38, 10.33, 16.62], [1.95, 8.8, 16.95], [0.55, 6.98, 16.99], [4.14, 7.96, 16.99], [0.83, 12.56, 16.96], [2.55, 11.1, 17.55], [5.03, 11.4, 18.11], [5.74, 8.79, 18.23], [5.54, 15.16, 6.87], [1.08, 13.6, 7.06], [3.77, 18.17, 7.04], [3.24, 12.69, 7.05], [5.99, 17.32, 7.31], [1.74, 15.88, 7.44], [3.89, 16.16, 8.18], [4.85, 13.68, 8.5], [1.01, 14.03, 9.24], [2.7, 12.48, 9.41], [5.59, 16.92, 9.56], [3.14, 17.91, 9.59], [1.74, 16.17, 9.81], [3.45, 14.64, 9.96], [5.68, 14.94, 10.73], [0.55, 12.46, 10.96], [2.8, 12.76, 11.69], [2.69, 17.46, 11.9], [1.28, 15.7, 12.05], [4.94, 16.7, 12.11], [3.53, 14.94, 12.25], [5.24, 13.41, 12.46], [1.38, 13.72, 13.15], [6.64, 17.45, 13.47], [2.8, 17.76, 14.19], [4.52, 16.24, 14.44], [3.11, 14.47, 14.5], [0.64, 15.44, 14.59], [5.33, 13.67, 14.76], [5.27, 18.43, 15.02], [3.15, 12.45, 15.64], [2.32, 16.24, 15.92], [4.56, 16.58, 16.73], [6.2, 15.05, 16.84], [4.73, 13.39, 17.12], [2.25, 14.19, 16.86], [4.72, 0.09, 17.36], [0.88, 17.12, 17.55], [3.08, 17.6, 18.05], [3.62, 15.05, 18.32], [3.83, 0.82, 28.8], [0.79, 0.83, 28.97], [0.79, 0.83, 25.87], [3.83, 0.83, 25.88], [3.82, 0.83, 22.84], [0.78, 0.83, 22.86], [0.63, 0.67, 19.9], [3.66, 0.94, 19.43], [4.05, 7.05, 28.8], [1.0, 7.05, 28.97], [1.0, 7.05, 25.87], [4.05, 7.05, 25.88], [4.03, 7.05, 22.87], [0.98, 7.06, 22.9], [1.02, 7.02, 19.98], [4.03, 7.11, 19.53], [0.89, 3.94, 28.8], [3.94, 3.94, 28.97], [3.94, 3.94, 25.87], [0.89, 3.94, 25.88], [0.86, 3.94, 22.95], [3.91, 3.95, 22.87], [3.78, 4.07, 19.9], [0.73, 3.82, 20.03], [4.26, 13.28, 28.8], [1.22, 13.28, 28.97], [1.22, 13.28, 25.87], [4.26, 13.28, 25.88], [4.28, 13.28, 22.86], [1.23, 13.27, 22.8], [1.1, 13.23, 19.73], [4.18, 13.19, 19.73], [1.11, 10.16, 28.8], [4.16, 10.16, 28.97], [4.16, 10.16, 25.87], [1.11, 10.17, 25.88], [1.04, 10.15, 22.88], [4.11, 10.18, 22.95], [3.85, 10.06, 20.09], [0.87, 10.16, 19.72], [1.32, 16.39, 28.8], [4.38, 16.39, 28.97], [4.38, 16.39, 25.87], [1.32, 16.39, 25.88], [1.41, 16.4, 22.87], [4.45, 16.4, 22.86], [4.96, 16.6, 19.96], [1.88, 16.27, 19.73]], "relaxed_positions_A": [[3.08, 2.71, 6.87], [4.71, 1.14, 7.06], [1.3, 5.72, 7.04], [0.78, 0.24, 7.05], [3.52, 4.87, 7.31], [5.37, 3.43, 7.44], [1.43, 3.71, 8.18], [2.39, 1.23, 8.5], [4.65, 1.58, 9.24], [0.24, 0.02, 9.41], [3.12, 4.47, 9.56], [0.68, 5.46, 9.59], [5.38, 3.72, 9.81], [0.98, 2.19, 9.96], [3.22, 2.49, 10.73], [4.19, 0.01, 10.96], [0.33, 0.31, 11.69], [0.23, 5.01, 11.9], [4.92, 3.25, 12.05], [2.48, 4.25, 12.11], [1.07, 2.49, 12.25], [2.78, 0.96, 12.46], [5.03, 1.25, 13.19], [4.17, 5.01, 13.45], [0.35, 5.32, 14.15], [2.05, 3.78, 14.39], [0.65, 1.97, 14.54], [4.29, 3.01, 14.58], [2.9, 1.25, 14.73], [2.75, 5.96, 15.0], [0.79, -0.01, 15.79], [6.02, 3.78, 15.82], [2.24, 4.08, 16.69], [3.99, 2.61, 16.89], [2.52, 0.87, 17.01], [0.08, 1.85, 17.07], [2.85, 6.26, 17.34], [4.7, 4.85, 17.32], [0.72, 4.93, 18.04], [1.87, 2.56, 18.34], [1.26, 8.93, 6.87], [2.9, 7.37, 7.06], [5.58, 11.94, 7.04], [5.06, 6.46, 7.05], [1.71, 11.09, 7.31], [3.55, 9.66, 7.44], [5.71, 9.94, 8.18], [0.57, 7.45, 8.5], [2.83, 7.8, 9.24], [4.52, 6.25, 9.41], [1.31, 10.7, 9.56], [4.96, 11.68, 9.59], [3.56, 9.94, 9.81], [5.26, 8.42, 9.96], [1.4, 8.72, 10.73], [2.37, 6.23, 10.96], [4.62, 6.54, 11.69], [4.51, 11.24, 11.9], [3.1, 9.47, 12.05], [0.66, 10.48, 12.11], [5.35, 8.71, 12.25], [0.96, 7.18, 12.46], [3.21, 7.5, 13.22], [2.39, 11.22, 13.41], [4.59, 11.5, 14.21], [6.32, 9.98, 14.35], [4.88, 8.31, 14.54], [2.45, 9.26, 14.69], [1.05, 7.49, 14.73], [0.93, 12.15, 14.8], [4.99, 6.29, 15.57], [4.13, 10.02, 16.08], [6.41, 10.35, 16.65], [2.01, 8.82, 16.96], [0.58, 7.01, 17.01], [4.18, 7.97, 17.05], [0.87, 12.56, 16.96], [2.6, 11.11, 17.52], [5.03, 11.4, 18.12], [5.8, 8.82, 18.24], [5.54, 15.16, 6.87], [1.08, 13.6, 7.06], [3.77, 18.17, 7.04], [3.24, 12.69, 7.05], [5.99, 17.32, 7.31], [1.74, 15.88, 7.44], [3.89, 16.16, 8.18], [4.85, 13.68, 8.5], [1.01, 14.03, 9.24], [2.7, 12.48, 9.41], [5.59, 16.92, 9.56], [3.14, 17.91, 9.59], [1.74, 16.17, 9.81], [3.45, 14.64, 9.96], [5.68, 14.94, 10.73], [0.55, 12.46, 10.96], [2.8, 12.76, 11.69], [2.69, 17.46, 11.9], [1.28, 15.7, 12.05], [4.94, 16.7, 12.11], [3.53, 14.94, 12.25], [5.24, 13.41, 12.46], [1.39, 13.72, 13.15], [6.64, 17.45, 13.48], [2.8, 17.77, 14.2], [4.51, 16.25, 14.44], [3.1, 14.48, 14.52], [0.64, 15.46, 14.61], [5.34, 13.68, 14.77], [5.29, 18.43, 15.04], [3.16, 12.46, 15.64], [2.33, 16.25, 15.94], [4.58, 16.58, 16.75], [6.23, 15.05, 16.87], [4.76, 13.37, 17.14], [2.29, 14.2, 16.92], [4.74, 0.07, 17.38], [0.9, 17.11, 17.61], [3.09, 17.6, 18.07], [3.71, 15.02, 18.36], [3.81, 0.81, 28.86], [0.76, 0.82, 29.03], [0.77, 0.82, 25.93], [3.81, 0.82, 25.94], [3.82, 0.82, 22.93], [0.77, 0.8, 22.92], [0.6, 0.69, 19.91], [3.61, 0.92, 19.43], [4.03, 7.04, 28.86], [0.98, 7.04, 29.03], [0.98, 7.04, 25.93], [4.03, 7.04, 25.94], [4.01, 7.03, 22.92], [0.96, 7.05, 22.97], [1.02, 7.01, 20.0], [4.04, 7.08, 19.62], [0.87, 3.93, 28.86], [3.92, 3.93, 29.03], [3.92, 3.93, 25.93], [0.87, 3.93, 25.94], [0.85, 3.93, 22.98], [3.91, 3.93, 22.94], [3.83, 4.04, 19.94], [0.8, 3.82, 20.09], [4.24, 13.27, 28.86], [1.2, 13.27, 29.03], [1.2, 13.27, 25.93], [4.24, 13.27, 25.94], [4.24, 13.27, 22.9], [1.21, 13.28, 22.86], [1.14, 13.2, 19.77], [4.22, 13.14, 19.78], [1.09, 10.15, 28.86], [4.14, 10.16, 29.03], [4.14, 10.16, 25.93], [1.09, 10.16, 25.94], [1.01, 10.16, 22.95], [4.06, 10.18, 23.01], [3.8, 10.06, 20.1], [0.76, 10.16, 19.91], [1.3, 16.38, 28.86], [4.35, 16.38, 29.03], [4.35, 16.38, 25.93], [1.3, 16.38, 25.94], [1.39, 16.38, 22.93], [4.43, 16.39, 22.94], [4.98, 16.59, 20.01], [1.91, 16.27, 19.81]], "largest_force_eV_per_A": 0.054}, "run_times": ["structure search with the learned potential PET-MAD and D3 (168 atoms): 309 s on 16 vCPUs (AMD EPYC).", "r²SCAN+rVV10 relaxation of a slab in our DFT code, 7 runs (48 to 168 atoms): 70 to 845 s each on 16 vCPUs (AMD EPYC, Intel Xeon).", "r²SCAN+rVV10 single point of a slab in our DFT code, 7 runs (48 to 168 atoms): 61 to 379 s each on 16 vCPUs (AMD EPYC)."]}